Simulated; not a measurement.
{"step": "Mo(C6H6)2* → Mo(cyclo[CCHCHCHCHCH])(C6H6)* + H*", "covered_by": "Si*, 26 in the cell, or 15.7 a nm²", "abbreviations": {"C6H6": "benzene, C6H6"}, "face": "tetragonal MoSi₂(112)", "about": "Part of a network of reactions for the thermal atomic layer deposition of MoSi2 on itself. The slab was cut from the crystal at rev-vdW-DF2's lattice (a = 3.215, c = 7.867 Å), and is 8.3 Å thick, with its lowest 57% of atoms held and Si outermost. In rev-vdW-DF2 it had the lowest surface energy of 19 endings of 9 low-index faces that aren't polar, each in its smallest cell, at chemical potentials midway between those of the film's equilibria with its two neighbouring solids. In rev-vdW-DF2's tests of this slab with Cl, CO and an adatom, a finer k-mesh than the energies' moved an energy of adsorption by up to 0.02 eV (1.8%), a wider cell (where the site was the same) by 0.03 eV (2.3%), and more held layers by 0.09 eV (7.4%), where the percentages are of those energies' mean size. Its outer atoms shift off their symmetric places, in patterns that lie within 0.02 eV a cell of one another. The film is taken to be this form of the crystal, though it may grow in another, or be amorphous.", "method": "Plane-wave PAW DFT in our DFT code. rev-vdW-DF2 made the structures and vibrations, from starts that learned potentials proposed, and r²SCAN+rVV10, optB88-vdW and RPBE are single points on those structures. optB88-vdW is close kin to rev-vdW-DF2, so their agreement shows little. RPBE has no dispersion, so it binds large fragments too weakly, to the slab and to each other. A star marks what is adsorbed. Energies are electronic, with no zero-point energy unless they say so. PET-MAD ran with D3 dispersion. The slab is Mo32Si80, with its lowest 64 atoms held, in a cell of 1.65 nm² by 30 Å, with a dipole correction. Its k-mesh is 2×2 shifted for structures and 2×2 shifted for energies, which are extrapolated from a Gaussian smearing of 0.2 eV. Each energy had a search for lower electronic states. rev-vdW-DF2's also tested for a magnet, and the other methods have spin only where it found one. In a bond or a structure the slab's atoms are marked (s) and the layer's (l), and z is from the slab's highest atom under the layer alone. Atoms count as bonded within 1.22 times the sum of their covalent radii plus 0.1 Å, and hollows of different stacking aren't told apart. Wavenumbers are with the slab held still, so by the reduced mass the stretch of a bond to one of its atoms is too low, by up to about half where that atom is much the lighter. The layer is held still too, so the stretch of a heavy atom's bond to one of its light atoms can be several times too low. The layer serves as the surface. Its atoms stay near their places in the lowest arrangement found in which all touch the slab, and none of the slab's moves by over about 1.8 Å. Each energy is taken against that layer alone. Whatever the equation names is added to the whole layer. Whether such a layer would form, or last at a process's temperature, isn't tested here. Each reactant and product is at its lowest found, in a cell of its own with the whole layer. But Mo(C6H6)2* was sought by landing the free molecule, so a lower form may lie behind a barrier. A path may pass through such a form, and the values still count from the given one.", "the_layer_alone_in_rev-vdW-DF2": {"copies_by_their_bonds": {"Si to 1 Si": 10, "Si to 1 Mo and 2 Si": 4, "Si to 1 Mo and 3 Si": 4, "Si to 1 Mo and 4 Si": 2, "Si to 2 Si": 2, "Si to 1 Mo and 1 Si": 2, "Si to 4 Si": 1, "Si to 3 Si": 1}, "contacts_of_bonding_length_between_copies": {"Si–Si": 41}, "it_rebuilds_the_face": "It moves atoms of the slab by up to about 1.4 Å."}, "search": "The learned potential PET-MAD began 18 scans and 40 guesses with the bonds half made, and refined the lowest. DFT tried 2 of its lowest paths, and a lower one may exist. Moves between sites are taken to be faster than the step.", "known_errors": ["Against 15 barriers of small molecules on Ru, Rh, Ir and NiAl, derived from measurements (three are those of functionals that match molecular beams, one of them RPBE), the mean absolute error was 0.41 eV (46% of the mean size) in rev-vdW-DF2, 0.50 (55%) in r²SCAN+rVV10, 0.35 (39%) in optB88-vdW and 0.16 (18%) in RPBE. On average rev-vdW-DF2 put the 7 from the gas 0.56 eV (77%) too low, the 5 splittings on the surface 0.29 eV (31%) too low and the 3 recombinations 0.28 eV (22%) too high. In rev-vdW-DF2, 29 differences between them of over 0.2 eV (0.87 on average) were 58% off, and 86% had the right sign. So rev-vdW-DF2 missed our pass mark (0.2 eV and 25%, with differences under 50% off and 85% right in sign). RPBE met it. Trends between faces are barely tested. No measured case had a halogen, a precursor or a large ligand, or was on Mo or a silicide.", "In all 26 whole reactions that were checked against tabulated enthalpies (of metal halides, carbonyls and RuO₄), all four methods put the way from the gaseous precursor to the film too far uphill, by a mean 1.6 to 1.9 eV a molecule (47% to 57% of the mean size). Their spread doesn't show this error, and how it's shared among the steps is unknown.", "That check is of clean faces. Among spectators only two values were checked, water's binding among O on Ru and CO's barrier to burning among O on Rh (with 0.44 of a layer, against the measured 0.5), and the mean absolute error was 0.18 eV (20% of the mean size) in rev-vdW-DF2, 0.33 (37%) in r²SCAN+rVV10, 0.18 (21%) in optB88-vdW and 0.27 (30%) in RPBE. These are too few for a pass.", "A lower arrangement may exist. A fragment that is no step's reactant has seldom had such a start.", "It found one for 1 of the 2 that had none.", "In 14 random cases with no spin in the narrower cells, VASP's r²SCAN+rVV10 gave the saddles' heights over their two ends within 0.008 eV of this program's on average (1.0% of their mean size), and 0.04 eV at worst."], "outcome": "On the lowest proposed path DFT found no saddle, and its start relaxed straight to the products. The top is no stationary point: DFT relaxed it with its reacting coordinates held where PET-MAD's path was highest, and with springs on any other bond within the adsorbate that was about to part.", "top_above_the_reactants_eV": {"covered": {"r²SCAN+rVV10": -0.04, "optB88-vdW": -0.41, "RPBE": 0.25}}, "top_above_the_free_molecule_eV": {"covered": {"r²SCAN+rVV10": -1.22, "optB88-vdW": -1.66, "RPBE": 0.18, "signs": "differ, but only by RPBE's"}}, "rates": {"about": "By transition-state theory, at kT/h over the highest in free energy of the top and the two sides, with no tunnelling, diffusion or count of equivalent paths. Where two fragments meet, a constant is per site, and is to be multiplied by both coverages. The adsorbate's atoms vibrate harmonically on a rigid slab, with imaginary modes and those under 50 cm⁻¹ raised to that, which understates the entropy of what is loosely bound. They leave out the layer's own vibrations and the entropy of its arrangements. The products apart have no energy here, so no rise to them is counted.", "°C": [200, 300, 400], "forward": {"rev-vdW-DF2_zero_point_change_to_the_top_eV": -0.11, "rev-vdW-DF2_prefactor_over_the_top_at_300_°C_per_s": "7.4e+11", "log10_rate_constant_per_s": {"rev-vdW-DF2": [13.0, 13.1, 13.1], "r²SCAN+rVV10": [13.0, 13.1, 13.0], "optB88-vdW": [13.0, 13.1, 13.1], "RPBE": [10.4, 10.6, 10.9], "range": [2.6, 2.5, 2.2], "range_without_RPBE": [0.0, 0.0, 0.1]}}, "from_the_gas": {"about": "Of an ideal gas that is trapped at every collision, and then either leaves or takes this step, on 15 sites a nm².", "collisions_per_site_and_s_at_10_Pa": [5100.0, 4600.0, 4300.0], "log10_chance_per_collision": {"rev-vdW-DF2": [0.0, 0.0, 0.0], "r²SCAN+rVV10": [0.0, 0.0, 0.0], "optB88-vdW": [0.0, 0.0, 0.0], "RPBE": [-6.1, -5.7, -5.4], "range": [6.1, 5.7, 5.4], "range_without_RPBE": [0.0, 0.0, 0.0]}}}, "in_rev-vdW-DF2": {"apart": {"Mo(C6H6)2*": "no bond to the slab"}, "along_the_path": {"top": {"eV_against_the_top_on_the_structures_mesh": 0.0, "parting_C16–H17_Å": 1.46, "bonded": "C to 1 Si"}, "after": {"eV_against_the_top_on_the_structures_mesh": -0.43, "parting_C16–H17_Å": 2.64, "bonded": "C to 1 Si"}}, "at_the_top": {"bonds_to_the_slab_Å": {"C16–Si(l)": [1.95]}, "own_bonds_Å": {"Mo1–C2": 2.3, "Mo1–C4": 2.29, "C2–C4": 1.42, "Mo1–C6": 2.32, "C4–C6": 1.42, "Mo1–C8": 2.28, "C6–C8": 1.42, "Mo1–C10": 2.31, "C8–C10": 1.43, "Mo1–C12": 2.34, "C2–C12": 1.42, "C10–C12": 1.41, "Mo1–C14": 2.31, "Mo1–C16": 2.27, "C14–C16": 1.45, "Mo1–H17": 1.77, "Mo1–C18": 2.28, "C16–C18": 1.45, "Mo1–C20": 2.3, "C18–C20": 1.41, "Mo1–C22": 2.29, "C20–C22": 1.42, "Mo1–C24": 2.31, "C14–C24": 1.41, "C22–C24": 1.42}, "bader_charge_e": 0.02, "bader_charges_e": {"Mo1": 1.1, "C2": -0.11, "C4": -0.1, "C6": -0.1, "C8": -0.11, "C10": -0.1, "C12": -0.08, "C14": -0.1, "C16": -0.61, "C18": -0.11, "C20": -0.09, "C22": -0.12, "C24": -0.09}, "work_function_eV": {"the_layer_alone": 4.7, "with_it": 2.92}, "wavenumbers_cm-1": "313i 31 34 44 61 73 111 144 188 197 292 320 344 348 362 399 403 424 442 567 581 585 612 622 628 694 705 774 795 837 857 865 869 887 917 922 927 951 962 967 987 992 998 1002 1014 1036 1115 1126 1130 1134 1145 1245 1312 1332 1366 1403 1407 1414 1428 1447 1470 1482 1496 1694 3043 3055 3070 3071 3087 3092 3093 3096 3102 3103 3105", "structure_Å": "Mo1 0.00 0.00 5.77; C2 0.97 -2.07 5.57; H3 0.56 -2.96 5.10; C4 0.75 -1.81 6.96; H5 0.17 -2.51 7.56; C6 1.33 -0.66 7.55; H7 1.13 -0.44 8.59; C8 2.04 0.29 6.76; H9 2.43 1.20 7.22; C10 2.28 0.02 5.38; H11 2.86 0.71 4.77; C12 1.79 -1.18 4.83; H13 1.94 -1.37 3.76; C14 -0.92 1.78 4.63; H15 -0.42 2.41 3.89; C16 -1.56 0.55 4.21; H17 -0.34 -0.25 4.05; C18 -2.21 -0.23 5.24; H19 -2.70 -1.17 4.96; C20 -2.14 0.14 6.60; H21 -2.61 -0.49 7.35; C22 -1.43 1.31 6.98; H23 -1.34 1.57 8.04; C24 -0.85 2.14 5.99; H25 -0.32 3.05 6.27; Si(l) -1.98 0.14 2.35"}}, "notes": ["On the clean face's lowest proposed path DFT found no saddle, as it only falls towards the products, so there is no top to compare.", "Mo(C6H6)2* is taken as it lands from the gas, with no full bond from its Mo to the slab. A form with one may be much lower, and may be the one in which it lands on another face.", "Where a top lies below the reactants or the products, the barrier is only the rise to the higher of those."], "doubts": ["Some of these results are doubtful; see the notes after them."], "notes_on_the_results": {"doubts": ["The top moves distant atoms of the slab or the layer by up to 1.23 Å, so its energy may include a change of the face itself.", "The layer itself may not last. In rev-vdW-DF2 a structure of it in which a copy rose out of contact with the slab lay 0.45 eV lower, and was set aside.", "Another path has a saddle in rev-vdW-DF2, at +0.99 eV from this top."]}, "run_times": ["a search for a fragment's layers with the learned potential PET-MAD (151 atoms): 5,990 s on 16 vCPUs (AMD EPYC).", "anneals by molecular dynamics, and relaxations with a learned potential, and not DFT, 2 runs (138 to 140 atoms): 32 to 97 s each on one shared H100.", "relaxations with a learned potential, and not DFT, 2 runs (138 to 140 atoms): 2 s each on one shared H100.", "rev-vdW-DF2 relaxation of a slab in our DFT code, 12 runs (138 to 140 atoms): 125 to 1,508 s each on 16 vCPUs (AMD EPYC, Intel Xeon).", "rev-vdW-DF2 single point on a slab in our DFT code, with a search for lower electronic states, 4 runs (138 to 163 atoms): 54 to 584 s each on 16 vCPUs (AMD EPYC, Intel Xeon).", "a search for a fragment's poses with the learned potential PET-MAD (163 atoms): 1,869 s on 16 vCPUs (Intel Xeon).", "a search for a step's saddles with the learned potential PET-MAD (163 atoms): 3,696 s on 16 vCPUs (Intel Xeon).", "rev-vdW-DF2 search for a saddle and its ends in our DFT code, with the learned potential PET-MAD choosing the steps (163 atoms): 3,467 s on 16 vCPUs (AMD EPYC).", "r²SCAN+rVV10 single point on a slab in our DFT code, with a search for lower electronic states, 2 runs (138 to 163 atoms): 135 to 417 s each on 16 vCPUs (AMD EPYC, Intel Xeon).", "optB88-vdW single point on a slab in our DFT code, with a search for lower electronic states, 2 runs (138 to 163 atoms): 68 to 101 s each on 16 vCPUs (AMD EPYC).", "RPBE single point on a slab in our DFT code, with a search for lower electronic states, 2 runs (138 to 163 atoms): 82 to 157 s each on 16 vCPUs (Intel Xeon).", "rev-vdW-DF2 force constants of an adsorbate by finite differences in our DFT code, 5 runs (163 atoms): 793 to 3,062 s each on 16 vCPUs (AMD EPYC, Intel Xeon)."]}